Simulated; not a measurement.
{"formula": "CaLaFeSnO6", "space_group": "Pc", "property": "relaxed structure and formation energy", "method": {"name": "r²SCAN+U (U = 2.5 eV on Fe)", "program": "dft", "known_error": "On oxides and halides with a U in our tests, it missed measured formation enthalpies by 0.03 eV per atom and volumes by 1% on average. Its competing phases and elements may have used any of our builds. Put on one zero, their energies agreed within 0.13 meV per atom in nine of ten, but about one magnetic run in fifty ended in another state."}, "notes": ["A learned potential took the relaxation's first steps, and DFT finished it. No distortion of lower symmetry was looked for, except any that an order of spins or orbitals brings, so the crystal may be unstable against one.", "The values with spin–orbit coupling rest on a further run, with no atom moved and the spins started along c. All the others leave it out.", "The hull is built from a list of measured and predicted phases of these elements, in the same method. Most of those were relaxed by a learned potential and then loosely by DFT, which in a few left the potential's cell as it was.", "The energies of the metals with a U, and of O₂, F₂ and Cl₂, each have a shift that is fitted to measured formation enthalpies.", "A label such as O1 counts that element's sites, in the structure's order.", "Our list of phases has no other structure of this formula, so none was compared.", "The relaxed crystal is itself among the listed phases, one from the Materials Project.", "Its gap is called direct or indirect in the zone of the magnetic cell, which is twice as large as the crystal's primitive cell and folds its bands.", "In our tests on oxides, the gap in r²SCAN with a U missed measured ones by 0.5 eV on average, and was about as often too wide as too narrow.", "r²SCAN+U can choose the wrong magnetic order, or give one to a crystal that really has none."], "structure": {"cell": {"a": 5.551, "b": 5.66, "c": 9.651, "beta": 124.93}, "sites": [["Ca", "2a", 0, 0.2006, 0], ["La", "2a", 0.477, 0.2898, 0.4995], ["Fe", "2a", 0.2374, 0.2495, 0.7507], ["Sn", "2a", 0.7356, 0.2498, 0.2487], ["O", "2a", 0.0765, 0.0383, 0.296], ["O", "2a", 0.3889, 0.4566, 0.2002], ["O", "2a", 0.48, 0.0425, 0.7035], ["O", "2a", 0.5799, 0.2753, 0.9974], ["O", "2a", 0.9038, 0.2201, 0.5017], ["O", "2a", 0.9914, 0.4534, 0.7988]], "relaxed_in": "r²SCAN+U (U = 2.5 eV on Fe)", "before_relaxation": {"source": "a calculated one from the Materials Project", "space_group": "Pc", "cell": {"a": 5.593, "b": 5.725, "c": 9.725, "beta": 124.88}, "sites": [["Ca", "2a", 0, 0.2, 0], ["La", "2a", 0.4743, 0.2938, 0.4992], ["Fe", "2a", 0.2364, 0.2493, 0.7506], ["Sn", "2a", 0.7349, 0.2489, 0.2486], ["O", "2a", 0.0819, 0.0387, 0.2994], ["O", "2a", 0.3851, 0.4566, 0.1986], ["O", "2a", 0.4767, 0.0444, 0.6999], ["O", "2a", 0.581, 0.28, 0.9963], ["O", "2a", 0.8983, 0.2181, 0.5026], ["O", "2a", 0.991, 0.4524, 0.8]]}}, "values": {"formation_energy_eV_per_atom": -2.688, "energy_above_hull_meV_per_atom": 30, "band_gap_eV": 2.79, "gap_is_direct": false, "least_direct_gap_eV": 2.81, "density_g_per_cm3": 6.01, "volume_Å3_per_atom": 12.43, "magnetic_order": "antiferromagnetic", "kind_of_order_is_decided_in_this_method": true, "net_moment_μB_per_formula_unit": 0.0, "formation_energy_with_spin_orbit_eV_per_atom": -2.686, "band_gap_with_spin_orbit_eV": 2.78, "dimensions_of_bonding": 3, "is_polar": true, "nearest_neighbours_Å": {"Fe–O": 2.02, "Sn–O": 2.06, "Ca–O": 2.36, "La–O": 2.39}, "neighbours": {"Ca": "8 O at 2.36 to 2.80 Å [2 more O at 3.26 to 3.32 Å]", "La": "8 O at 2.39 to 2.81 Å [2 more O at 3.22 to 3.25 Å]", "Fe": "6 O (2 at 2.02, 3 at 2.03 and 1 at 2.04 Å) [FeO₆ octahedron]", "Sn": "6 O (5 at 2.06 and 1 at 2.07 Å) [SnO₆ octahedron]", "O1 and O3": "1 Fe at 2.02 Å, 1 Sn at 2.06 Å (Fe–O–Sn 152°), 1 La at 2.41 Å and 2 Ca at 2.62 to 2.80 Å", "O2 and O6": "1 Fe at 2.03 to 2.04 Å, 1 Sn at 2.06 to 2.07 Å (Fe–O–Sn 150°), 1 Ca at 2.39 Å and 2 La at 2.67 to 2.81 Å", "O4 and O5": "1 Fe at 2.03 Å, 1 Sn at 2.06 Å (Fe–O–Sn 149 to 152°), 1 Ca at 2.36 to 2.44 Å and 1 La at 2.39 to 2.53 Å"}, "shortest_distances_of_other_pairs_Å": {"Ca–Fe": 3.23, "Ca–Sn": 3.23, "La–Fe": 3.27, "La–Sn": 3.27, "Ca–La": 3.84, "Fe–Sn": 3.94}, "lowest_mixture_of_other_formulas": [{"formula": "CaSnO3", "space_group": "Pnma", "share_of_atoms": 0.5, "formation_energy_eV_per_atom": -2.589, "structure_is_from": "the Materials Project"}, {"formula": "LaFeO3", "space_group": "Pnma", "share_of_atoms": 0.5, "formation_energy_eV_per_atom": -2.848, "structure_is_from": "the Materials Project"}], "energy_above_that_mixture_meV_per_atom": 30}, "notes_on_the_results": {"notes": ["Through its 8 O, Ca shares faces with 1 Fe and 1 Sn, edges with 4 La, 2 Fe and 2 Sn, and corners with 4 Ca, 2 La, 1 Fe and 1 Sn. Through its 8 O, La shares faces with 1 Fe and 1 Sn, edges with 4 Ca, 2 Fe and 2 Sn, and corners with 2 Ca, 4 La, 1 Fe and 1 Sn. Through its 6 O, Fe shares faces with 1 Ca and 1 La, edges with 2 Ca and 2 La, and corners with 1 Ca, 1 La and 6 Sn. Through its 6 O, Sn shares faces with 1 Ca and 1 La, edges with 2 Ca and 2 La, and corners with 1 Ca, 1 La and 6 Fe.", "The formation energy is relative to fcc Ca, double hcp La, Fe's fitted energy, grey Sn and O₂'s fitted energy.", "Occupations of the d shells' natural orbitals, out of 1 for each spin, with U = 2.5 eV on Fe: Fe, majority 1.00 × 3, 0.99 × 2 and minority 0.25 × 2, 0.10, 0.09 × 2."]}, "run_times": {"relaxation_and_ground_state": ["The learned potential PET-OMat, first guess at the structure, which DFT may not use (20 atoms): 16 s on 4 vCPUs (AMD EPYC).", "r²SCAN+U single point, 5 runs (20 atoms): from 28 s (36 k-points, light settings) to 39 s (36 k-points, spin-polarised) on 4 vCPUs (AMD EPYC), summing to 2.8 min.", "r²SCAN+U single point, 16 runs (spin-polarised): from 11 s (20 atoms, 36 k-points, light settings) to 88 s (40 atoms, 96 k-points) on 16 vCPUs (AMD EPYC), summing to 7.1 min.", "r²SCAN+U relaxation (20 atoms, 36 k-points, spin-polarised, 5 steps): 18 s on 16 vCPUs (AMD EPYC).", "r²SCAN+U single point with band energies, 3 runs (40 atoms, spin-polarised): from 74 s (18 k-points, bands at 15 k-points) to 2.7 min (96 k-points, bands at 69 k-points) on 16 vCPUs (AMD EPYC), summing to 6.5 min.", "r²SCAN+U+SOC single point with band energies (40 atoms, 18 k-points, bands at 15 k-points): 8.2 min on 16 vCPUs (AMD EPYC).", "Together these used 6.1 vCPU-hours."]}}